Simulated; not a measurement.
{"formula": "Pu3SnC", "space_group": "Pm-3m", "property": "electric field gradients and quadrupole couplings", "method": {"name": "r²SCAN", "program": "dft", "known_error": "In our tests on 74 crystals, none a known magnet or with a U, 83 quadrupole couplings lay typically 10% from the measured ones, but small ones can be far off, and in four salts with nearly degenerate d orbitals Fe's Mössbauer splittings were mostly 1.6 to 3 times too large."}, "notes": ["The gradients are for atoms at rest. Vzz is the tensor's principal value of largest size, in 10²¹ V/m², and η its asymmetry.", "Nothing at Pu counts as a value, since the f shell may be partly filled, and this calculation can't be relied on for which of its orbitals are filled.", "Vzz at other sites: Sn 0 by symmetry, C 0 by symmetry.", "Spin–orbit coupling is left out, which can move the gradients at and beside Pu and Sn. In our tests it moved some heavy elements' by next to nothing, and Bi's in Bi₂Se₃ by over half.", "The gradients are those of the magnetic state, whose order, uneven filling of the orbitals or slight distortion can give a site a gradient or an asymmetry that the structure's symmetry forbids.", "The remaining notes are on the crystal's structure and ground state.", "A partly filled 5f shell has several states in r²SCAN, and a calculation can end in one that is up to 0.1 eV per atom above the lowest, with another gap and another ranking of the magnetic orders. In our tests, r²SCAN's volumes for metals with moments on plutonium ran from 6% too small to 10% too large.", "The ground state's moments on plutonium are the spins alone, without the orbital moments that spin–orbit coupling brings. The real moments on plutonium, and their order, may be quite different, and in many such metals they vanish.", "DFT can miss strong correlation in the 5f bands of plutonium, so the real states at the Fermi level may be quite different.", "r²SCAN can give a metal moments that are too large, or that the real one lacks, and can choose the wrong order."], "caution": "Some of these results are doubtful; see the notes after them.", "structure": {"cell": {"a": 4.914}, "sites": [["Pu", "3c", 0, 0.5, 0.5], ["Sn", "1a", 0, 0, 0], ["C", "1b", 0.5, 0.5, 0.5]], "relaxed_in": "r²SCAN", "starting_structure": "a calculated one from the Open Quantum Materials Database"}, "values": {"sites": null}, "ground_state": {"method": "r²SCAN", "program": "dft", "energy_above_hull_meV_per_atom": 0, "magnetic_order": "ferromagnetic"}, "notes_on_the_results": {"notes": ["At Pu, Vzz = −80.5 along ⟨100⟩ (towards a neighbouring C) and η = 0.", "At another element's site that isn't called unsure, a coarser mesh of k-points may change the gradient by up to a quarter, or by 0.04 × 10²¹ V/m² where it is small.", "The remaining notes are on the crystal's structure and ground state.", "Spin–orbit coupling takes the ground state's density of states at the Fermi level from 1.11 to 1.40 per eV per atom. So large a change may come from a sharp peak, and is then unreliable."]}, "run_times": {"this_property": ["r²SCAN single point with electric field gradients, 2 runs (5 atoms, spin-polarised, 800 eV cutoff): 2.4 min (1,458 k-points) and 4.3 min (3,456 k-points) on 4 vCPUs (Intel Xeon)."]}}